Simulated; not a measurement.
{"formula": "In2Sb3", "space_group": "R-3m", "property": "orbital make-up of the electronic states", "method": {"name": "r²SCAN+rVV10, with Löwdin's projections of the states", "program": "our DFT code", "known_error": "In our tests on 61 crystals, our DFT code and VASP agreed within 0.05 eV on a centre and 1 point on a share nine times in ten, but another choice of orbitals often changes a share by 10 to 60% of itself, and typically moves a centre by 0.1 eV, or by 0.3 for an early metal's d and 0.7 for a metal's p."}, "notes": ["Our DFT code projects the states on free atoms' orbitals, made orthogonal by Löwdin's method, and our own script averages over energy, so counts and shares are approximate.", "A shell's centre is the mean energy of the middle 80% of its filled states, over all its element's atoms, and its marks are the means around their 10% and 90% points. Its count includes its share of the bonds, so a formally empty shell has one too.", "Energies are from the Fermi level, and states are counted down to −17 eV. A shell may have gaps between its marks, so its centre is a mean and needn't be a level. Weight in a distant band can pull a mark far out, and the centre too.", "Densities of states are of both spins, and are converged to about 5%, except beside narrow peaks and in dips. Those at the Fermi level are averaged over about 0.1 eV, so beside a steep edge they take in its tail.", "The rest of the states lies in shells that aren't named, such as most elements' outer s, or in no orbital, as between the atoms.", "These states are calculated without spin–orbit coupling, which would split In 5p and Sb 5p."], "structure": {"cell": {"a": 4.325, "c": 26.559}, "sites": [["In", "6c", 0, 0, 0.3952], ["Sb", "3a", 0, 0, 0], ["Sb", "6c", 0, 0, 0.1972]], "relaxed_in": "r²SCAN+rVV10", "starting_structure": "a calculated one from the Alexandria database"}, "values": {"filled_shells": {"In 5s": {"electrons_per_atom": 1.4, "centre_eV": -4.83, "lower_mark_eV": -8.9, "upper_mark_eV": -1.0}, "In 5p": {"electrons_per_atom": 1.7, "centre_eV": null, "lower_mark_eV": null, "upper_mark_eV": -0.7}, "Sb 5s": {"electrons_per_atom": 1.6, "centre_eV": -9.24, "lower_mark_eV": -11.5, "upper_mark_eV": -4.0}, "Sb 5p": {"electrons_per_atom": 3.3, "centre_eV": -3.05, "lower_mark_eV": -6.8, "upper_mark_eV": -0.8}}, "states_at_the_fermi_level_per_eV_per_atom": 0.38, "mean_states_per_eV_per_atom_in_ranges_from_the_fermi_level": {"−1.5 to 0 eV": 0.47, "−0.3 to 0 eV": 0.42, "0 to 0.3 eV": 0.34, "0 to 1.5 eV": 0.46}, "shares_at_the_fermi_level_percent": {"Sb 5p": 52, "In 5p": 22, "In 5s": 17, "Sb 5s": 7, "the rest": 3}, "states_at_the_fermi_level_per_eV_per_atom_of_its_element": {"In 5s": 0.16, "In 5p": 0.21, "Sb 5s": 0.042, "Sb 5p": 0.33}}, "ground_state": {"method": "r²SCAN+rVV10", "program": "our DFT code", "energy_above_hull_meV_per_atom": 108, "magnetic_order": "none"}, "notes_on_the_results": {"notes": ["Part of In 5p lies far down, among the s bands, which pull its lower mark down to −10.3 eV, and can pull its centre too, which comes out at −4.15 eV, so neither is given as a value.", "Within 1.5 eV of the Fermi level the density of states, per eV and atom and averaged over about 0.1 eV, is highest (0.67) at +1.20 eV. Within 1.5 eV of the Fermi level it is lowest (0.26) at +0.35 eV."]}, "run_times": {"this_property": ["Our DFT code, r²SCAN+rVV10 single point with density of states (5 atoms, 10×10×10 k-mesh, 18×18×18 k-mesh for the density of states): 47 s on 16 vCPUs (Intel Xeon)."]}}